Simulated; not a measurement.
{"formula": "MgHgO2", "space_group": "R-3m", "property": "surface energy and band edges", "of": {"face": "(1 1 -2 0)", "termination": "MgHgO2, with MgHgO2 at 1.60 Å beneath it as cut"}, "method": {"name": "r²SCAN on a slab, with HSE06 for the band edges that are marked so", "program": "dft", "known_error": "In our tests on ten faces, ionisation energies were on average 0.4 eV off in HSE06 and 0.8 in r²SCAN, and up to 1.1 and 1.7 too low (MgO), and seven faces' affinities 0.3 and 0.4 eV off on average, and up to 0.9 and 1.2; the surface energy is untested."}, "notes": ["The cut breaks 12.0 Mg–O (2.12 Å) bonds per nm², for the two new faces together.", "The slab is bare and stoichiometric. A learned potential (PET-OMat) chose its cut and starting positions, from which r²SCAN relaxed it, with its middle held. A reconstruction may have been missed.", "The remaining notes are on the crystal's structure and ground state.", "The gap in r²SCAN is typically 20 to 30% too narrow, by our tests.", "With spin–orbit coupling a gap in r²SCAN is usually too narrow, so it needn't be nearer the real one than the gap without."], "values": {"surface_energy_J_per_m2": 0.74, "ionisation_energy_eV": 5.8, "electron_affinity_eV": 3.4, "ionisation_energy_hse06_eV": 6.48, "electron_affinity_hse06_eV": 3.27, "gap_at_face_eV": 2.4, "tensile_surface_stress_averaged_over_directions_N_per_m": 0.3, "outer_atoms_move_out_from_slab_middle_A": {"Mg": -0.29, "Hg": 0.12, "O": 0.01}}, "structure": {"cell": {"a": 3.199, "c": 18.042}, "sites": [["Mg", "3a", 0, 0, 0], ["Hg", "3b", 0, 0, 0.5], ["O", "6c", 0, 0, 0.3905]], "relaxed_in": "r²SCAN", "starting_structure": "a calculated one, made by putting other elements into a structure from the Materials Project or the Crystallography Open Database and relaxing it with the learned potential PET-OMat", "slab": {"atoms": 44, "thickness_A": 17.6, "surface_cell": {"a": 5.54, "b": 6.29, "gamma": 72.9}}}, "ground_state": {"method": "r²SCAN", "program": "dft", "energy_above_hull_meV_per_atom": 0, "magnetic_order": "none"}, "notes_on_the_results": {"notes": ["The values leave out spin–orbit coupling, which takes the crystal's gap from 2.40 to 2.27 eV, and can move both band edges."]}, "run_times": {"this_property": ["The learned potential PET-OMat, first guess at the structure, which DFT may not use (4 atoms): 10 s on 4 vCPUs (AMD EPYC).", "The learned potential PET-OMat, screening and relaxations of candidate slabs, 3 runs (at most 128 atoms): from 41 s (1 face) to 3.0 min (12 faces) on 16 vCPUs (AMD EPYC), summing to 4.6 min.", "r²SCAN relaxation in a fixed cell, 6 runs (cell with vacuum): from 6 s (24 atoms, 18 k-points, 5 steps) to 21 s (48 atoms, 9 k-points, 5 steps) on 16 vCPUs (AMD EPYC), summing to 71 s.", "r²SCAN single point, 8 runs: from 5 s (4 atoms, 280 k-points) to 54 s (28 atoms, 16 k-points, cell with vacuum) on 4 vCPUs, summing to 2.9 min.", "r²SCAN single point, 4 runs (cell with vacuum): from 9 s (32 atoms, 12 k-points) to 21 s (48 atoms, 12 k-points) on 16 vCPUs (AMD EPYC), summing to 62 s.", "r²SCAN single point with band energies, 3 runs (cell with vacuum): from 18 s (32 atoms, 28 k-points, bands at 28 k-points) to 41 s (44 atoms, 16 k-points, bands at 29 k-points) on 16 vCPUs (AMD EPYC), summing to 94 s.", "r²SCAN single point with band energies (4 atoms, 196 k-points, bands at 1 k-point): 6 s on 4 vCPUs (AMD EPYC).", "HSE06 single point with band energies (4 atoms, 196 k-points, bands at 3 k-points): 6 s on 16 vCPUs (AMD EPYC).", "HSE06 single point, 3 runs (cell with vacuum): from 77 s (24 atoms, 8 k-points) to 4.3 min (32 atoms, 6 k-points) on 16 vCPUs (AMD EPYC), summing to 7.3 min.", "Together these used 4.4 vCPU-hours.", "These runs were for 3 cuts of its faces together."]}}